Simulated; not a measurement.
{"material": "Bi on Cd₂SeTe(001)", "family": "semiconductors under one contact", "design": {"semiconductor": "Cd2SeTe", "face": "(001)", "contact": "Bi"}, "name": "Bi on Cd₂SeTe(001)", "semiconductor": "Cd2SeTe", "semiconductor_face": "(001)", "contact": "Bi", "contact_structure": "arsenic type", "contact_space_group": "R-3m", "spin": "none, so any magnetic order is left out", "terminating_element": null, "segregated_element": null, "method": "Periodic cells of alternating semiconductor and contact, each with two interfaces and its own orientation of the contact, which takes the strain. The learned potential PET-MAD chose each cell's endings and arrangement. Our DFT code then relaxed all but the semiconductor's middle in r²SCAN (PAW, 480 eV). A barrier joins r²SCAN's Fermi level to the bulk's HSE06 band edges through the electrostatic potential in that middle, with spin–orbit coupling in the valence edge. It and the interface energy are means of the cell's two interfaces. The interface energy is against the bulk semiconductor and the strained contact, whose strain energy is the learned potential's, at the chemical potentials given, which are in the middle of any range that is left free, and against the pure element for any added atoms. That with no reservoir has each cell at the potentials that favour it least, of those that the two crystals allow with the difference between the two mixed elements held as given. A relaxation has settled once its forces are under 0.12 eV/Å and the next step promises under 0.03 eV, or once they are under 0.35 eV/Å and two steps have gained under 0.03 eV.", "check_against_measurements": {"summary": "The calculated electron barriers were compared with 84 published values, for cleanly laid metals and a few silicides on 16 semiconductors, and their difference between two semiconductors under one contact was 0.42 eV off (root mean square), or 0.38 eV without two partly finished cases. Diamond, SiC, GaN and ZnO were then set aside, as their barriers had been 0.6 to 1.2 eV off in separate checks of changing the contact, and on the other eleven it was 0.30 eV off, against 0.58 eV for predicting none, with barriers that were 0.16 eV too low on average, and nearly 0.4 eV on ZnS, ZnTe and CdTe. The difference between two contacts on one III–V crystal was worse than predicting none, and so was that between two nitrides or other such compounds on Si or Ge. On Ge, counting a later comparison, six of the seven contacts that were calculated under 0.35 eV measure 0.49 to 0.60. The ordered alloys, InAs, GaSb, AlSb, AlP, BP, BAs, BeTe, CdSe, the polar faces of CdS, compound contacts on any of these but Si and Ge, hole barriers, interface energies and the effect of changing the face are unchecked.", "properties": {"electron barrier": {"bar": "missed, with an error in a change of 0.42 eV, against a bar of 0.40 and 1.50 for predicting no change, once two partly finished cases are counted", "least_change_taken_as_resolved": "0.45 eV"}}, "failed": {"a barrier's change between two contacts on one III–V crystal": "an error in a change of 0.22 eV, against a bar of 0.40 and 0.17 for predicting no change", "a barrier's change between two nitrides or other such compounds on Si or Ge": "an error in a change of 0.36 eV, against a bar of 0.40 and 0.26 for predicting no change"}}, "notes": ["with one cell, the barrier is that of the arrangement found, and another search could give a different one", "every interface is clean and at 0 K; the search lets the outer 3 to 4 Å of each crystal mix, which for a reactive metal can take up most or all of the contact, as that may be only 11 Å thick", "the search is short and can miss the lowest arrangement, and the barriers have no image lowering or band bending", "the k-mesh is shifted to leave out the zone's centre, so states at a band's very edge aren't sampled; a negative barrier means that the Fermi level lies in the band, and its size is rough", "VASP supplied the band edges' small steps from the k-mesh to the true extrema, and the spin–orbit shift", "the two mixed elements' chemical potentials differ as the energies of formation of CdSe and CdTe do, or as nearly as the contact allows", "Cd₂SeTe is an ordered crystal, which stands for the alloy with equal parts", "a parent compound's calculated gap is 0.2 to 0.4 eV too narrow, so this crystal's is probably narrower than the real alloy's"], "caution": "Some of these results are doubtful; see the notes after them.", "electron_barrier_eV": 0.35, "hole_barrier_eV": 0.75, "hse06_band_gap_eV": 1.1, "interface_energy_J_per_m2": 0.47, "interface_energy_with_no_reservoir_J_per_m2": 0.69, "values_are": "means over the cells", "cells_without_a_result": 0, "barrier_standard_error_eV": 0.16, "barrier_standard_error_is": "from the difference between a cell's two interfaces", "chemical_potentials_against_the_elements_eV": {"Cd": -0.55, "Se": -0.95, "Te": -0.55, "Bi": 0.0}, "cells": [{"contact_face": "(10-11)", "contact_strains_percent": [3.7, -0.7], "area_angstrom2": 81.0, "formula": "Bi34Cd32Se16Te20", "electron_barrier_eV": 0.35, "hole_barrier_eV": 0.75, "interface_energy_J_per_m2": 0.47, "rough_electron_barriers_at_the_semiconductors_upper_and_lower_faces_from_the_field_in_its_middle_eV": [0.19, 0.51], "k_mesh": [4, 4, 1], "largest_force_eV_per_angstrom": 0.03, "relaxation_settled": true, "thickest_mixed_layer_angstrom": 0.0, "contact_atoms": 34, "contact_atoms_over_3.6_angstrom_from_the_semiconductors": 28, "structure_from_the_learned_potential": {"lattice_angstrom": [[9.0, 0.0, 0.0], [0.0, 9.002, 0.0], [-3.316, 5.081, 43.257]], "species": ["Bi", "Bi", "Bi", "Bi", "Bi", "Bi", "Bi", "Bi", "Bi", "Bi", "Te", "Te", "Te", "Te", "Cd", "Cd", "Cd", "Cd", "Se", "Se", "Se", "Se", "Cd", "Cd", "Cd", "Cd", "Te", "Te", "Te", "Te", "Cd", "Cd", "Cd", "Cd", "Se", "Se", "Se", "Se", "Cd", "Cd", "Cd", "Cd", "Te", "Te", "Te", "Te", "Cd", "Cd", "Cd", "Cd", "Se", "Se", "Se", "Se", "Cd", "Cd", "Cd", "Cd", "Te", "Te", "Te", "Te", "Cd", "Cd", "Cd", "Cd", "Se", "Se", "Se", "Se", "Cd", "Cd", "Cd", "Cd", "Te", "Te", "Te", "Te", "Bi", "Bi", "Bi", "Bi", "Bi", "Bi", "Bi", "Bi", "Bi", "Bi", "Bi", "Bi", "Bi", "Bi", "Bi", "Bi", "Bi", "Bi", "Bi", "Bi", "Bi", "Bi", "Bi", "Bi"], "cartesian_positions_angstrom": [[8.656, 3.146, -15.856], [8.657, 7.646, -15.857], [4.709, 1.077, -15.607], [4.709, 5.578, -15.609], [1.919, 5.604, -14.325], [1.919, 1.103, -14.325], [6.146, 3.276, -14.048], [6.146, 7.776, -14.048], [2.312, 3.145, -12.145], [2.311, 7.646, -12.145], [8.661, 6.825, -11.072], [8.661, 2.324, -11.072], [4.87, 6.63, -10.923], [4.87, 2.129, -10.923], [-0.029, 0.066, -9.333], [-0.029, 4.566, -9.333], [4.515, 4.382, -9.227], [4.515, 8.883, -9.227], [6.772, 9.008, -7.762], [6.772, 4.507, -7.762], [2.221, -0.008, -7.841], [2.221, 4.493, -7.841], [6.75, 6.751, -6.324], [6.75, 2.25, -6.324], [2.25, 6.751, -6.324], [2.25, 2.25, -6.324], [0.0, 6.751, -4.631], [0.0, 2.25, -4.631], [4.5, 6.751, -4.631], [4.5, 2.25, -4.631], [0.0, 0.0, -2.94], [0.0, 4.501, -2.94], [4.5, 0.0, -2.94], [4.5, 4.501, -2.94], [6.75, 9.002, -1.47], [6.75, 4.501, -1.47], [2.25, 0.0, -1.47], [2.25, 4.501, -1.47], [6.75, 6.751, 0.0], [6.75, 2.25, 0.0], [2.25, 6.751, 0.0], [2.25, 2.25, 0.0], [0.0, 6.751, 1.693], [0.0, 2.25, 1.693], [4.5, 6.751, 1.693], [4.5, 2.25, 1.693], [0.0, 0.0, 3.384], [0.0, 4.501, 3.384], [4.5, 0.0, 3.384], [4.5, 4.501, 3.384], [6.75, 9.002, 4.854], [6.75, 4.501, 4.854], [2.25, 0.0, 4.854], [2.25, 4.501, 4.854], [6.75, 6.751, 6.324], [6.75, 2.25, 6.324], [2.25, 6.751, 6.324], [2.25, 2.25, 6.324], [-0.002, 6.703, 8.028], [-0.002, 2.202, 8.028], [4.5, 6.796, 8.02], [4.5, 2.295, 8.02], [-0.015, 8.949, 9.712], [4.503, 0.054, 9.698], [-0.015, 4.448, 9.712], [4.503, 4.555, 9.698], [2.253, 4.558, 11.187], [2.253, 0.057, 11.187], [6.728, 4.352, 11.199], [6.728, 8.852, 11.199], [2.064, 2.293, 12.655], [2.064, 6.794, 12.655], [6.792, 2.039, 12.706], [6.792, 6.54, 12.706], [8.894, 3.106, 14.253], [8.894, 7.607, 14.253], [4.405, 1.621, 14.314], [4.405, 6.122, 14.314], [5.055, 3.634, 16.335], [5.055, 8.135, 16.335], [0.892, 5.858, 16.493], [0.893, 1.357, 16.492], [2.553, 7.948, 18.041], [2.553, 3.447, 18.041], [7.255, 6.063, 18.064], [7.256, 1.562, 18.064], [8.087, 3.755, 20.032], [4.008, 5.993, 20.191], [8.087, 8.255, 20.032], [4.008, 1.493, 20.191], [5.567, 3.642, 21.719], [1.388, 6.033, 21.784], [5.567, 8.142, 21.72], [1.388, 1.532, 21.784], [7.184, 6.094, 23.879], [2.214, 8.26, 23.725], [7.183, 1.595, 23.878], [2.214, 3.76, 23.725], [4.539, 6.041, 25.428], [-0.332, 8.288, 25.414], [4.539, 1.54, 25.428], [-0.332, 3.79, 25.414]]}, "structure_relaxed_in_r2scan": {"lattice_angstrom": [[9.0, 0.0, 0.0], [0.0, 9.002, 0.0], [-3.483, 5.056, 43.455]], "species": ["Bi", "Bi", "Bi", "Bi", "Bi", "Bi", "Bi", "Bi", "Bi", "Bi", "Te", "Te", "Te", "Te", "Cd", "Cd", "Cd", "Cd", "Se", "Se", "Se", "Se", "Cd", "Cd", "Cd", "Cd", "Te", "Te", "Te", "Te", "Cd", "Cd", "Cd", "Cd", "Se", "Se", "Se", "Se", "Cd", "Cd", "Cd", "Cd", "Te", "Te", "Te", "Te", "Cd", "Cd", "Cd", "Cd", "Se", "Se", "Se", "Se", "Cd", "Cd", "Cd", "Cd", "Te", "Te", "Te", "Te", "Cd", "Cd", "Cd", "Cd", "Se", "Se", "Se", "Se", "Cd", "Cd", "Cd", "Cd", "Te", "Te", "Te", "Te", "Bi", "Bi", "Bi", "Bi", "Bi", "Bi", "Bi", "Bi", "Bi", "Bi", "Bi", "Bi", "Bi", "Bi", "Bi", "Bi", "Bi", "Bi", "Bi", "Bi", "Bi", "Bi", "Bi", "Bi"], "cartesian_positions_angstrom": [[8.614, 3.16, -15.978], [8.614, 7.661, -15.978], [4.696, 1.171, -15.639], [4.696, 5.672, -15.639], [1.922, 5.597, -14.401], [1.923, 1.096, -14.402], [6.163, 3.346, -14.103], [6.163, 7.847, -14.103], [2.304, 3.126, -12.216], [2.304, 7.627, -12.216], [8.72, 6.814, -11.033], [8.72, 2.313, -11.033], [4.794, 6.597, -10.882], [4.794, 2.096, -10.882], [-0.021, 0.043, -9.3], [-0.021, 4.544, -9.3], [4.506, 4.343, -9.189], [4.506, 8.843, -9.189], [6.773, 9.007, -7.751], [6.773, 4.506, -7.751], [2.22, -0.009, -7.805], [2.22, 4.492, -7.805], [6.75, 6.751, -6.324], [6.75, 2.25, -6.324], [2.25, 6.751, -6.324], [2.25, 2.25, -6.324], [0.0, 6.751, -4.631], [0.0, 2.25, -4.631], [4.5, 6.751, -4.631], [4.5, 2.25, -4.631], [0.0, 0.0, -2.94], [0.0, 4.501, -2.94], [4.5, 0.0, -2.94], [4.5, 4.501, -2.94], [6.75, 9.002, -1.47], [6.75, 4.501, -1.47], [2.25, 0.0, -1.47], [2.25, 4.501, -1.47], [6.75, 6.751, 0.0], [6.75, 2.25, 0.0], [2.25, 6.751, 0.0], [2.25, 2.25, 0.0], [0.0, 6.751, 1.693], [0.0, 2.25, 1.693], [4.5, 6.751, 1.693], [4.5, 2.25, 1.693], [0.0, 0.0, 3.384], [0.0, 4.501, 3.384], [4.5, 0.0, 3.384], [4.5, 4.501, 3.384], [6.75, 9.002, 4.854], [6.75, 4.501, 4.854], [2.25, 0.0, 4.854], [2.25, 4.501, 4.854], [6.75, 6.751, 6.324], [6.75, 2.25, 6.324], [2.25, 6.751, 6.324], [2.25, 2.25, 6.324], [0.003, 6.75, 8.018], [0.003, 2.249, 8.018], [4.506, 6.796, 8.016], [4.506, 2.295, 8.016], [0.026, 9.0, 9.703], [4.553, 0.05, 9.699], [0.026, 4.499, 9.703], [4.553, 4.551, 9.699], [2.291, 4.656, 11.148], [2.291, 0.156, 11.148], [6.786, 4.394, 11.183], [6.786, 8.895, 11.183], [2.165, 2.424, 12.621], [2.165, 6.925, 12.621], [6.814, 2.098, 12.684], [6.814, 6.599, 12.684], [8.972, 3.089, 14.255], [8.972, 7.59, 14.255], [4.454, 1.657, 14.245], [4.454, 6.158, 14.245], [5.153, 3.54, 16.351], [5.153, 8.04, 16.351], [0.918, 5.837, 16.483], [0.918, 1.336, 16.483], [2.672, 7.872, 18.031], [2.672, 3.371, 18.031], [7.229, 6.023, 17.988], [7.229, 1.522, 17.988], [8.028, 3.651, 20.013], [3.943, 5.963, 20.271], [8.028, 8.152, 20.013], [3.943, 1.462, 20.271], [5.606, 3.574, 21.778], [1.274, 6.035, 21.755], [5.606, 8.075, 21.778], [1.274, 1.534, 21.755], [7.039, 6.075, 24.018], [2.073, 8.222, 23.74], [7.039, 1.574, 24.018], [2.073, 3.721, 23.74], [4.358, 6.047, 25.464], [-0.384, 8.238, 25.509], [4.358, 1.546, 25.464], [-0.384, 3.737, 25.509]]}}], "notes_on_the_results": {"notes": ["in cell 1 the two interfaces together are rich in the semiconductor's anions, as the search could choose among a face's endings and add atoms; a real contact with fewer to draw on could have another barrier", "the search could add or remove atoms at the chemical potentials given, as if from a reservoir, and the interface energy includes what that gained; had the two crystals been their only source, with pure elements left over or the alloy's proportions shifted, the same cells would give 0.69 J/m², or less if those elements reacted in turn", "along (001) this ordered alloy is a stack of pure planes, and the search tried only three of each face's four endings, so which parent compound's layer meets the contact, and a surplus of up to a plane, may come from that limit or from only a slight preference"]}, "run_times": ["structure search with the learned potential PET-MAD (102 atoms): 452 s on 16 vCPUs (AMD EPYC).", "r²SCAN relaxation in our DFT code (102 atoms): 207 s on 16 vCPUs (AMD EPYC).", "r²SCAN single point in our DFT code (102 atoms): 1,855 s on 16 vCPUs (AMD EPYC)."]}